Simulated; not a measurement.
{"formula": "K2BeF4", "space_group": "Pnma", "property": "elastic stiffness", "method": {"name": "r²SCAN, from the stresses under strains of about 1% with the atoms relaxed, at 0 K", "program": "dft", "known_error": "In our tests of r²SCAN on semiconductors and insulators without moments, the bulk modulus was typically 6% from the measured one (167 crystals), and the shear modulus 4%, mostly too high (57)."}, "notes": ["The constants are the independent ones, in Voigt's notation, with x along a and y in the plane of a and b.", "The first three moduli are a polycrystal's, as Hill's means of Reuss's and Voigt's bounds, and they give the sound speeds and the Debye temperature. The hydrostatic bulk modulus is a single crystal's, in the limit of zero pressure. The minimum conductivity is Cahill's estimate of what vibrations alone would carry in the same solid fully disordered, at high temperature, and isn't the crystal's.", "An elastically stable crystal can still have unstable vibrations.", "The remaining notes are on the crystal's structure and ground state.", "The gap of a halide in r²SCAN is typically 25 to 35% too narrow, by our tests."], "caution": "The crystal's structure or ground state is in some doubt; see the notes after the results.", "values": {"bulk_modulus_GPa": 35.8, "shear_modulus_GPa": 18.8, "young_modulus_GPa": 48.0, "poisson_ratio": 0.28, "elastically_stable": true, "elastic_constants_GPa": {"C11": 71.1, "C12": 24.9, "C13": 25.0, "C22": 57.8, "C23": 19.0, "C33": 58.7, "C44": 13.3, "C55": 21.9, "C66": 21.0}, "density_g_per_cm3": 2.7, "hydrostatic_bulk_modulus_GPa": 35.5, "bulk_modulus_bounds_GPa": [35.5, 36.2], "shear_modulus_bounds_GPa": [18.5, 19.2], "universal_anisotropy_index": 0.2, "bulk_over_shear_modulus": 1.9, "young_moduli_along_x_y_z_GPa": [55.0, 47.0, 47.8], "linear_compressibilities_along_x_y_z_per_TPa": [6.44, 11.0, 10.7], "longitudinal_sound_speed_km_per_s": 4.75, "transverse_sound_speed_km_per_s": 2.64, "mean_sound_speed_km_per_s": 2.94, "debye_temperature_K": 360, "minimum_lattice_thermal_conductivity_W_per_m_K": 0.95}, "structure": {"cell": {"a": 7.286, "b": 5.614, "c": 9.802}, "sites": [["K", "4c", 0.0143, 0.25, 0.1906], ["K", "4c", 0.3424, 0.25, 0.9075], ["Be", "4c", 0.2656, 0.25, 0.5799], ["F", "4c", 0.1919, 0.25, 0.4307], ["F", "4c", 0.4772, 0.25, 0.5856], ["F", "8d", 0.1893, 0.0252, 0.6517]], "relaxed_in": "r²SCAN", "starting_structure": "a measured one from the Crystallography Open Database"}, "ground_state": {"method": "r²SCAN", "program": "dft", "energy_above_hull_meV_per_atom": 0, "magnetic_order": "none"}, "notes_on_the_results": {"notes": ["The remaining notes are on the crystal's structure and ground state.", "Learned potentials relaxed some other structures of this formula and put them higher, and DFT didn't calculate them, so one may still be lower."]}, "run_times": {"this_property": ["r²SCAN relaxation in a fixed cell for the elastic constants, 7 runs (28 atoms, 48 k-points): from 10 s (2 steps) to 21 s (4 steps) on 16 vCPUs (AMD EPYC), summing to 1.8 min."]}}